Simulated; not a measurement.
{"formula": "SrCa2WN4", "space_group": "Pmn2_1", "property": "large polarons", "method": {"name": "r²SCAN, by Fröhlich's model and Feynman's solution of it, from the band masses, the Born charges and the vibrations at Γ", "program": "dft", "known_error": "In our tests on six simple semiconductors and halides, the electrons' coupling lay within 20% of the value that follows from measurements in five (listed by Devreese, arXiv:cond-mat/0004497) and was half of it in CuCl (whose measured phonon we took from memory), and holes, edges of d or f bands and compounds of Pb, Bi or Po weren't tested."}, "notes": ["Spin–orbit coupling is left out. Where an edge is made of the levels of W, other than s levels, it can change that carrier's mass severalfold, and the other values change with the mass.", "Masses are in electron masses, at the polar phonons' energy from each band edge, and α is the Fröhlich coupling. The model leaves out short-range forces, which can trap a carrier whatever its α.", "Here k is in the reciprocal vectors of the cell that is given.", "The remaining notes are on the crystal's structure and ground state.", "The gap in r²SCAN is typically 20 to 30% too narrow, by our tests."], "caution": "The crystal's structure or ground state is in some doubt; see the notes after the results.", "values": {"electron_frohlich_coupling": 1.64, "electron_polaron_binding_meV": 98, "electron_polaron_mass_m_e": 1.1, "hole_frohlich_coupling": null, "hole_polaron_binding_meV": null, "hole_polaron_mass_m_e": null, "mean_longitudinal_polar_phonon_meV": 59}, "structure": {"cell": {"a": 7.8, "b": 6.479, "c": 5.544}, "sites": [["Sr", "2a", 0, 0.1552, 0], ["Ca", "4b", 0.245, 0.3265, 0.4922], ["W", "2a", 0, 0.8149, 0.4651], ["N", "2a", 0, 0.1023, 0.5287], ["N", "2a", 0, 0.7974, 0.1324], ["N", "4b", 0.2031, 0.6826, 0.5658]], "relaxed_in": "r²SCAN", "starting_structure": "a calculated one from the Alexandria database"}, "ground_state": {"method": "r²SCAN", "program": "dft", "energy_above_hull_meV_per_atom": 18, "magnetic_order": "none"}, "notes_on_the_results": {"notes": ["ε∞ is 4.64 and ε₀ is 9.88, and 1/ε∞ − 1/ε₀, as a mean over directions, is 0.114. The longitudinal polar modes that screen most lie between 27 and 100 meV. One mean stands for them only roughly.", "Electrons, at a point near k = (0, 0.14, 0): the conductivity mass is 0.82, and α uses ⟨√m⟩² = 0.82. Summed over the polar modes, α is 1.64, and with a mean phonon of 59 meV the length √(ħ/2mω) is 8.9 Å. The polaron is bound by 98.4 meV, and its mass is 1.1. Another valley at the zone-boundary point k = (0, 0.5, 0), 0.07 eV further from the gap, is left out.", "Holes, at Γ: the conductivity mass is 2.2, and α uses ⟨√m⟩² = 2.2. Summed over the polar modes, α is 2.65, and with a mean phonon of 59 meV the length √(ħ/2mω) is 5.4 Å. The polaron is bound by 163 meV, and its mass is 4.3. With the band's anisotropy, the coupling is taken to add to the polaron's mass as α = 3.16 would in a round band. So heavy a carrier, with so short a length, may really be a small polaron, which this model doesn't describe. None of these numbers for the holes counts as a value, since in r²SCAN another valley at a point near k = (0, 0.5, 0), or a flat stretch of the band, lies within 0.05 eV of their edge, and the model leaves that out.", "The remaining notes are on the crystal's structure and ground state.", "The crystal lies 18 meV per atom above another structure of this formula, a measured one (COD 7222546) in space group Pbca."]}, "run_times": {"this_property": ["r²SCAN DFPT Γ-point phonons, permittivity and Born charges with their ground state (16 atoms, 36 k-points, further k-points of its own for the field's response): 30 s on 16 vCPUs (AMD EPYC).", "r²SCAN single point with band energies, 2 runs (16 atoms, 36 k-points): 9 s (bands at 56 k-points) and 28 s (bands at 98 k-points) on 16 vCPUs.", "r²SCAN single point with band energies, 5 runs (16 atoms, 36 k-points): from 7 s (bands at 4 k-points) to 9 s (bands at 7 k-points) on 4 vCPUs (AMD EPYC), summing to 38 s.", "Together these used 20 vCPU-minutes."]}}